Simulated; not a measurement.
{"formula": "HfTi2Pd4As4", "space_group": "Pm", "property": "Seebeck coefficient against doping and temperature", "of": {"carriers": "holes"}, "method": {"name": "Boltzmann equation at a constant relaxation time, on r²SCAN's bands with spin–orbit coupling", "program": "The DFT code and BoltzTraP2 26.3.1", "known_error": "In our tests on six undoped semimetals at 300 K, it had the wrong sign in four, and missed the measured coefficients by 9 to 177 μV/K. In later tests with the DFT code on ScAs and WSi₂, whose bands overlap by over 1 eV, it had the right signs, and missed their small coefficients by up to 7 μV/K. Our only test on a doped crystal whose bands overlap by over 0.1 eV in r²SCAN was Cu₃SbSe₄, which is really a semiconductor, and there it missed measured coefficients by up to 340 μV/K."}, "notes": ["BoltzTraP2 interpolated the bands from 658 k-points that symmetry leaves distinct, and misses further points near the edges by about 2 meV.", "Each mass is that of one parabolic band with as many holes and the same conductivity or Seebeck coefficient. Those are of the holes alone, and count the undoped crystal's own among them.", "The values without an axis are for grains of all orientations side by side. In so low a symmetry the axes are the conductivity's principal ones, which are found anew at each doping and temperature.", "While one sign of carrier conducts, the coefficient depends on how the relaxation time changes with energy, and not on its length. The second set of values has scattering in proportion to the density of states, which in doped crystals missed measurements by more, nearly always falling short, and sometimes had the wrong sign. Among undoped semimetals it had the measured sign in CoSi, NbP, NbAs, TaAs and ScAs, but on r²SCAN's bands not in Fe₂VAl.", "Doping only moves the Fermi level in the static crystal's bands, which is crude at 10²¹ per cm³. Phonon drag and polarons are left out, and whether the crystal can be so doped or so heated isn't calculated."], "caution": "Some of these results are doubtful; see the notes after them.", "values": {"net_doping_per_cm3": [1e+18, 1e+19, 1e+20, 1e+21], "seebeck_coefficient_microvolt_per_K": {"300 K": [-4, -3, 6, 39], "600 K": [12, 13, 20, 54], "900 K": [27, 28, 32, 58]}, "seebeck_coefficient_with_scattering_by_density_of_states_microvolt_per_K": {"300 K": [27, 27, 23, 19], "600 K": [39, 39, 39, 31], "900 K": [48, 48, 47, 37]}, "seebeck_coefficient_by_axis_microvolt_per_K": {"best conducting": {"300 K": [11, 12, 16, 50], "600 K": [39, 40, 45, 68], "900 K": [58, 58, 61, 74]}, "second": {"300 K": [-11, -9, 8, 30], "600 K": [0, 1, 11, 46], "900 K": [14, 14, 19, 51]}, "third": {"300 K": [-31, -31, -28, 25], "600 K": [-32, -32, -29, 15], "900 K": [-28, -28, -25, 13]}}, "conductivity_over_relaxation_time_1e18_per_ohm_m_s": {"300 K": [14, 14, 14, 26], "600 K": [18, 18, 18, 26], "900 K": [22, 22, 22, 27]}, "conductivity_over_relaxation_time_by_axis_1e18_per_ohm_m_s": {"best conducting": {"300 K": [20, 20, 20, 39], "600 K": [24, 24, 25, 40], "900 K": [30, 30, 31, 42]}, "second": {"300 K": [15, 15, 15, 30], "600 K": [20, 20, 21, 29], "900 K": [25, 25, 25, 30]}, "third": {"300 K": [7.1, 7.1, 6.7, 9.0], "600 K": [8.9, 8.8, 8.7, 8.8], "900 K": [10, 10, 10, 10]}}, "undoped_seebeck_coefficient_microvolt_per_K": {"300 K": -4, "600 K": 12, "900 K": 27}, "undoped_seebeck_coefficient_with_scattering_by_density_of_states_microvolt_per_K": {"300 K": 27, "600 K": 39, "900 K": 48}, "undoped_seebeck_coefficient_by_axis_microvolt_per_K": {"best conducting": {"300 K": 11, "600 K": 39, "900 K": 58}, "second": {"300 K": -11, "600 K": 0, "900 K": 14}, "third": {"300 K": -31, "600 K": -32, "900 K": -28}}, "undoped_conductivity_over_relaxation_time_1e18_per_ohm_m_s": {"300 K": 14, "600 K": 18, "900 K": 22}, "undoped_conductivity_over_relaxation_time_by_axis_1e18_per_ohm_m_s": {"best conducting": {"300 K": 20, "600 K": 24, "900 K": 30}, "second": {"300 K": 15, "600 K": 20, "900 K": 25}, "third": {"300 K": 7.1, "600 K": 8.9, "900 K": 10}}, "undoped_carriers_of_each_sign_per_cm3": {"300 K": 2.1e+20, "600 K": 3.6e+20, "900 K": 5.8e+20}, "fermi_level_below_the_valence_band_top_eV": {"300 K": [0.14, 0.14, 0.15, 0.28], "600 K": [0.15, 0.15, 0.16, 0.27], "900 K": [0.17, 0.17, 0.18, 0.26]}, "conductivity_mass_in_electron_masses": {"300 K": [0.73, 0.74, 0.77, 1.1], "600 K": [0.93, 0.93, 0.95, 1.2], "900 K": [1.2, 1.2, 1.2, 1.4]}, "seebeck_mass_in_electron_masses": {"300 K": [0.94, 0.94, 1.0, 1.4], "600 K": [1.2, 1.2, 1.2, 1.3], "900 K": [1.3, 1.3, 1.3, 1.3]}, "highest_power_factor_over_relaxation_time_1e10_W_per_m_K2_s": {"300 K": 4.5, "600 K": 7.5, "900 K": 9.3}, "doping_at_that_power_factor_per_cm3": {"300 K": 8e+20, "600 K": 1e+21, "900 K": 1e+21}, "seebeck_coefficient_at_that_power_factor_microvolt_per_K": {"300 K": 45, "600 K": 54, "900 K": 58}, "overlap_of_these_bands_eV": 0.21}, "structure": {"cell": {"a": 6.401, "b": 3.852, "c": 7.615, "beta": 90.65}, "sites": [["Hf", "1a", 0, 0, 0], ["Ti", "1b", 0.0861, 0.5, 0.379], ["Ti", "1b", 0.5797, 0.5, 0.5044], ["Pd", "1a", 0.3962, 0, 0.2529], ["Pd", "1a", 0.9058, 0, 0.6301], ["Pd", "1b", 0.1802, 0.5, 0.7515], ["Pd", "1b", 0.6894, 0.5, 0.1229], ["As", "1a", 0.3154, 0, 0.5697], ["As", "1a", 0.8019, 0, 0.3202], ["As", "1b", 0.2844, 0.5, 0.0701], ["As", "1b", 0.7546, 0.5, 0.8038]], "relaxed_in": "r²SCAN", "starting_structure": "a calculated one from the Open Quantum Materials Database"}, "ground_state": {"method": "r²SCAN", "program": "dft", "energy_above_hull_meV_per_atom": 19, "magnetic_order": "none"}, "notes_on_the_results": {"notes": ["The undoped crystal's own electrons and holes change the coefficient by 10 μV/K or more up to 10²⁰ per cm³ at 300 K, up to 10²¹ at 600 K and up to 10²¹ at 900 K, and the second set's often at heavier doping and lower temperature too. Those values, of which some even have their sign reversed, hang on the overlap, and on giving electrons and holes the same relaxation time. r²SCAN can close a real gap. HSE06 gives these bands no gap.", "The bands have an overlap of 0.21 eV, against an overlap of 0.23 eV without spin–orbit coupling. A narrow gap or an overlap can change much with the method, and these results with it.", "Within 0.3 eV of their top, the valence bands have maxima at a point near k = (0.42, 0, −0.08) (2 valleys). Here k is in the reciprocal axes of the conventional cell. Valleys with a barrier of under 15 meV between them count as one.", "If the real crystal has a gap, even HSE06 may leave it too narrow or closed, since the structure was relaxed without one, which can move the bonds that set it.", "The undoped values hang on the overlap, and the coefficient above all on the assumption that electrons and holes have the same relaxation time. At 300 K the two sets disagree even in its sign, so the bands alone don't settle it.", "The highest power factor is sought among the dopings of 10¹⁷ to 10²¹ per cm³ that give the coefficient the carriers' own sign, and leave the Fermi level within 0.5 eV of the overlap. At 600 and 900 K it is still rising at one of those limits. At 300, 600 and 900 K its coefficient is under 100 μV/K in size, so the carriers' own conduction of heat would leave a poor thermoelectric."]}, "run_times": {"this_property": ["r²SCAN+SOC single point with band energies, 6 runs (11 atoms, 280 k-points): from 73 s (bands at 118 k-points) to 4.2 min (bands at 130 k-points) on 16 vCPUs, summing to 13 min.", "BoltzTraP2, band interpolation and Boltzmann transport (11 atoms, 22 bands, 658 irreducible k-points): 54 s on 4 vCPUs (AMD EPYC).", "BoltzTraP2, band interpolation and search for valleys (11 atoms, 22 bands, 658 irreducible k-points): 33 s on 4 vCPUs (AMD EPYC).", "Together these used 3.6 vCPU-hours."]}}